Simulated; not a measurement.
{"formula": "K2Pd3S4", "space_group": "Fddd", "property": "band gap", "method": {"name": "HSE06, without phonons or spin–orbit coupling, but for the values that name the coupling", "program": "dft", "known_error": "In our tests on nine compounds of Pd, Pt or Ir without moments, none an oxide, fluoride or chloride, HSE06 missed the measured gap by 0.3 eV on average, either way."}, "notes": ["HSE06's band edges were sought on its k-mesh, at points where the ground state's bands lie at or near their edges, and where its own levels pointed to a narrower gap. So a place that symmetry doesn't fix is usually taken from those bands, and is only rough.", "Coordinates of k are in the reciprocal axes of the conventional cell."], "structure": {"origin_choice": 2, "cell": {"a": 6.12, "b": 10.704, "c": 25.839}, "sites": [["K", "16g", 0.125, 0.125, 0.5467], ["Pd", "8a", 0.125, 0.125, 0.125], ["Pd", "16g", 0.125, 0.125, 0.3742], ["S", "32h", 0.1192, 0.2912, 0.0651]], "relaxed_in": "r²SCAN", "starting_structure": "a calculated one from the Materials Project"}, "values": {"band_gap_eV": 2.2, "gap_type": "indirect", "valence_top_at": "near k = (0.6, 0.2, 0.33)", "conduction_bottom_at": "near k = (0.2, 0.67, 0)", "least_direct_gap_eV": 2.3, "least_direct_gap_at": "near k = (0.2, 0.67, 0)", "band_gap_with_spin_orbit_eV": 2.19}, "ground_state": {"method": "r²SCAN", "program": "dft", "energy_above_hull_meV_per_atom": 0, "band_gap_eV": 1.36, "magnetic_order": "none"}, "notes_on_the_results": {"notes": ["At their nearest, the two edges' k-points lie 0.27 Å⁻¹ apart.", "The gap with spin–orbit coupling is HSE06's, less the 0.01 eV that the coupling takes from the gap in r²SCAN on this structure."]}, "run_times": {"this_property": ["HSE06 single point with band energies (18 atoms, 75 k-points, bands at 7 k-points): 61 s on 32 vCPUs (AMD EPYC).", "r²SCAN+SOC single point with band energies (18 atoms, 30 k-points, with a search for the band edges over many further k-points): 21 s on 16 vCPUs (AMD EPYC).", "Together these used 38 vCPU-minutes.", "Of these, the runs added for a study of the band edges with spin–orbit coupling (methods run: r²SCAN+SOC) used 5.6 vCPU-minutes.", "A calculation may also rest on runs that weren't added for it."]}}